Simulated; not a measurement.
{"formula": "MgRh6Zn", "space_group": "C2/m", "property": "optical response and colour of a metal", "method": {"name": "r²SCAN", "program": "dft", "known_error": "In our tests on 21 metals, its reflectance near 633 nm missed the measured one by 4 percentage points in the median, but by 19 to 28 in copper, TiN and AuAl₂, and in an earlier test by 38 in VN."}, "notes": ["The spectrum is that of independent particles, without local fields or spin–orbit coupling. The free electrons' damping isn't calculated, but taken as 0.1 eV. The transitions between bands are smeared by 0.1 eV, and their lifetimes, which would smooth peaks and dips, are left out.", "A reflectance is a flat surface's at normal incidence, and the colour is that of its mirror reflection in daylight. They and ε are means over polarisations. The film is free-standing and has that mean ε, and the sunlight is AM1.5G. The sphere is far smaller than the wavelength, and a value for a range is a mean over photon energy.", "The lowest plasmon is taken as the first energy at which ε₁ rises through zero with an ε₂ under 2, or under 5 if that zero is sharp. The strongest peak of energy loss can lie far higher. Over 8 eV ε₁ often grazes zero, so the plasmon can be many eV wide, and another zero could have counted. Its energy hasn't been tested against measurement."], "structure": {"cell": {"a": 8.524, "b": 3.814, "c": 7.63, "beta": 116.6}, "sites": [["Mg", "2a", 0, 0, 0], ["Rh", "4i", 0.2492, 0, 0.8726], ["Rh", "4i", 0.2504, 0, 0.3768], ["Rh", "4i", 0.4991, 0, 0.254], ["Zn", "2c", 0, 0, 0.5]], "relaxed_in": "r²SCAN", "starting_structure": "a calculated one from the Alexandria database"}, "values": {"unscreened_plasma_energy_of_free_electrons_eV": 4.18, "least_unscreened_plasma_energy_over_polarisations_eV": 3.24, "polarisation_of_plasmon_and_onset": "in the direction in which the crystal conducts best", "lowest_plasmon_eV": 22.78, "interband_onset_eV": null, "reflectance_percent": {"450 nm": 68, "550 nm": 68, "633 nm": 70, "650 nm": 70}, "permittivity_at_633_nm": {"ε1": -13, "ε2": 38}, "interband_ε2": {"0.5 eV": 117, "0.75 eV": 85, "1 eV": 65, "1.25 eV": 55, "1.5 eV": 47, "2 eV": 36, "3 eV": 19, "5 eV": 7.1}, "plasmonic_quality_−ε1/ε2_at_633_nm": 0.35, "colour_CIELAB": {"L*": 86, "a*": 0, "b*": 0, "C*": 1}, "sunlight_absorbed_by_an_opaque_piece_percent": 30, "daylight_through_a_10_nm_film_percent": 12, "width_of_hyperbolic_range_eV": 0.0, "absorption_of_a_small_sphere_in_water_um2_per_um3": {"400 to 700 nm": 9.1, "700 to 1350 nm": 2.6}, "mean_interband_ε2_from_800_to_2500_nm": 70}, "ground_state": {"method": "r²SCAN", "program": "dft", "energy_above_hull_meV_per_atom": 36, "magnetic_order": "none"}, "notes_on_the_results": {"notes": ["The free electrons' plasma energy is 4.18 eV (4.6 along b, 4.6 along c and 3.2 perpendicular to the bc plane). The plasmon is given for light polarised in the direction in which the crystal conducts best. That polarisation's ε₁ first rises through zero at 8.64 eV, but with an ε₂ of 2.3 that is too damped to count as a plasmon. With such a loss a zero counts only if its width is under a fifth of its energy, and this one's width is 4.28 eV. The lowest zero that is sharp, or has little loss, is the plasmon at 22.78 eV.", "For light polarised in the direction in which the crystal conducts best, the ε₂ of the transitions between bands is already over 1 at 0.3 eV, the lowest energy that is looked at, so no onset is given. A clear window, in which it stays under 1 just above the plasmon, is looked for only where the plasmon lies under 5 eV.", "The absorption of a small sphere of it in water has no strong, clear peak between 0.5 and 5 eV, but rises to 72 μm² per μm³ by 5 eV. The sphere's plasmon needs ε₁ near −3.5 and a small ε₂.", "From 0.35 eV to 1.84 eV, ε₁ is negative for one polarisation and positive for another. But to count as hyperbolic it has to be larger in size than ε₂ in both, and no such range is 0.05 eV wide. Within that stretch it comes nearest at 1.44 eV, where ε is −21 + 50i along b and 18 + 46i perpendicular to the bc plane."]}, "run_times": {"this_property": ["r²SCAN single point with independent-particle optics (8 atoms, 540 k-points, 128 bands, k·p interpolation between the k-points): 5.0 min on 4 vCPUs (AMD EPYC)."]}}